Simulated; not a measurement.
{"material": "amorphous SiO₂/largely crystalline HfO₂ with an oxide layer of 75% V and 25% Ge", "family": "dipole layers between amorphous silica and largely crystalline hafnia", "design": {"dopant": "Ge", "codopant": "V", "share": 75}, "added_cations_1e14_per_cm2": {"Ge": 1.81, "V": 5.44}, "method": "Learned potentials made this structure. NEP89 quenched the two films, and PET-MAD relaxed them, and then, with every mass set to 25 u, melted the middle of the stack at 5000 K, held it at 3200 K for 4.5 ps, cooled it to 1400 K in 9 ps and then to 100 K, and relaxed it. r²SCAN at 500 eV (PAW, Γ point, dipole correction) then relaxed it for up to 12 steps, towards 0.12 eV/Å. Atoms tagged 0 stayed where the potentials put them, and those tagged 2 moved as one body. The undoped stacks' and crystalline oxides' values were calculated beforehand in the DFT code, with the same PAW files. A threshold shift is the vacuum step of a blank, which is the same stack with a layer of HfO₂, less this stack's.", "check_against_measurements": "This method missed its check: for six elements, differences between mean shifts were 0.32 V off, where 0.25 was allowed and predicting no change gives 0.44. That supports a large change's direction, and not its size. The other quantities are unchecked. No measured shift was compared for Ge. No measured shift was compared for V.", "limits": "There is no silicon channel, gate metal or fixed charge, and the layer was put at the interface by hand. The potentials have no explicit long-range electrostatics. PET-MAD's energies favour large dipoles more than r²SCAN's do, so it probably exaggerates differences between layers. The slab's free faces can set its gap. The melt's height is fixed by an assumed volume for each oxide, which the added thickness mostly repeats.", "note": "This is one small glass. Its step scatters from glass to glass by 0.6 to 1.2 V, depending on the layer, so only the mean of many is a prediction. A state's shares are as the DFT code divides it among the atoms, and another division would give other shares.", "zero_of_the_shifts": "The blank only adds HfO₂ to HfO₂, which should shift nothing, yet its vacuum step lies 0.26 ± 0.05 V from that of the stack with no layer, for an unknown cause. So the zero of these shifts is unsure by about that much, and those from the blank were mostly more negative than the measured ones.", "threshold_shift_of_all_cells_V": {"mean": -0.283, "standard_error": 0.065, "cells": 126, "mean_from_the_stack_with_no_layer": -0.012}, "r2SCAN": {"vacuum_step_hafnia_less_silica_eV": -0.731, "slab_gap_eV": 2.293, "highest_filled_state_shares": {"O": 0.95, "Si": 0.0, "Hf": 0.05, "V": 0.0, "Ge": 0.0}, "lowest_empty_state_shares": {"O": 0.27, "Si": 0.01, "Hf": 0.01, "V": 0.71, "Ge": 0.0}, "threshold_shift_V": -0.818, "largest_force_left_eV_per_angstrom": 0.133, "dopants": {"Ge": {"effective_coordination_number": 4.36, "oxygen_bond_angstrom": 1.799, "share_of_its_oxygens_on_Si": 0.22, "share_of_its_oxygens_on_Hf": 0.56}, "V": {"effective_coordination_number": 3.65, "oxygen_bond_angstrom": 1.707, "share_of_its_oxygens_on_Si": 0.14, "share_of_its_oxygens_on_Hf": 0.48}}, "Si_O_Si_bridges": 45, "oxygens_on_one_Si": 6, "O_O_bonds": 0}, "structure_from_the_learned_potentials": {"cell_angstrom": [10.5, 10.5, 30.0], "elements": "O O Si O O O O O O O Si O O O Si Si O O Si Si O O Si Si O O Si O Si Si O Si Si Si Si Si O Si Si O Si O Si O O O O O Si O O O O O O Si O O O O O O O Si O O Si O O O O O Hf O O Hf O O O O O Hf Hf Hf O Hf O O O O Hf O O O Hf O O Hf Hf O O O O O O O Hf O O O Hf Hf Hf O O O O O O O O Hf O O O Hf Hf Hf O Hf O Hf O O Hf O O O O Hf Hf Hf O O V V O O O O V O O O O Ge O O O O O V O V V O O Ge O O O", "tags": "010111010010110100001001011111000111000000000101000011110111110111111000211212212211112222212211112211211212211121122121221121121222211211221221111111111111111111111111111", "positions_angstrom": [[8.918, 8.432, 8.442], [1.408, 5.812, 17.894], [9.775, 1.052, 7.208], [7.968, 10.196, 10.173], [0.188, 10.109, 10.466], [5.613, 0.515, 11.113], [4.837, 8.443, 8.04], [9.494, 6.868, 13.21], [6.283, 1.078, 8.656], [0.777, 1.049, 6.621], [6.006, 7.996, 12.985], [5.702, 6.305, 5.612], [1.024, 1.016, 13.568], [4.904, 6.666, 10.044], [7.134, 6.383, 6.484], [10.307, 0.126, 14.161], [3.78, 4.45, 5.357], [2.109, 9.531, 5.496], [1.842, 8.138, 6.337], [5.511, 2.351, 8.01], [7.467, 8.616, 12.744], [2.535, 3.349, 7.31], [4.111, 5.93, 6.007], [7.823, 3.861, 10.414], [6.579, 3.515, 7.787], [9.826, 9.541, 13.078], [0.436, 1.22, 10.087], [3.937, 5.013, 11.863], [9.031, 8.246, 12.533], [9.286, 9.272, 9.883], [4.159, 5.885, 7.631], [8.142, 3.76, 7.509], [2.794, 3.078, 8.88], [2.557, 1.46, 13.224], [2.574, 4.216, 11.513], [10.282, 3.785, 12.048], [8.94, 2.442, 6.909], [2.239, 0.499, 6.194], [9.228, 8.556, 6.851], [8.087, 7.658, 6.082], [5.133, 6.892, 8.474], [8.111, 5.044, 6.484], [3.501, 2.99, 6.046], [4.367, 2.756, 9.079], [4.866, 2.257, 6.536], [10.482, 2.316, 11.261], [2.849, 6.98, 5.688], [6.412, 4.631, 10.652], [3.508, 9.333, 8.369], [3.264, 0.193, 7.475], [6.653, 6.576, 8.026], [2.259, 8.384, 7.906], [9.28, 8.058, 10.948], [1.082, 4.755, 11.856], [3.227, 0.305, 12.309], [4.314, 10.078, 11.37], [0.204, 7.961, 6.394], [2.5, 4.273, 9.884], [7.515, 2.281, 10.621], [5.967, 6.469, 12.475], [4.841, 8.787, 12.196], [8.705, 0.696, 17.193], [8.663, 4.085, 9.02], [6.871, 0.87, 10.161], [3.595, 9.694, 9.95], [8.89, 4.391, 11.494], [5.303, 5.654, 11.254], [1.83, 1.819, 9.451], [2.657, 2.801, 12.309], [9.102, 10.183, 6.599], [2.8, 1.732, 5.263], [9.939, 0.973, 8.828], [10.318, 7.935, 24.31], [3.319, 2.214, 19.195], [3.465, 5.049, 19.245], [6.817, 2.687, 24.312], [1.547, 5.09, 20.894], [1.57, 3.98, 24.684], [3.317, 1.212, 22.923], [6.826, 10.245, 19.14], [10.316, 9.186, 22.726], [3.318, 2.686, 24.31], [5.097, 1.073, 19.3], [10.256, 8.813, 20.552], [6.633, 0.159, 15.562], [8.428, 6.242, 19.449], [8.568, 1.541, 24.737], [3.317, 6.463, 22.925], [6.819, 6.462, 22.924], [8.566, 9.23, 24.684], [8.568, 5.35, 23.212], [8.641, 10.282, 21.01], [10.318, 6.464, 22.921], [1.566, 1.539, 24.735], [1.619, 1.1, 19.335], [5.038, 10.296, 21.034], [9.938, 4.821, 19.047], [10.294, 3.594, 20.608], [3.318, 7.936, 24.312], [5.067, 1.54, 24.736], [1.536, 10.229, 20.986], [8.559, 2.491, 20.9], [10.317, 1.213, 22.924], [10.306, 6.113, 15.707], [9.79, 7.63, 18.738], [5.068, 6.79, 24.736], [5.171, 6.264, 19.485], [6.817, 9.185, 22.728], [10.317, 3.937, 22.73], [1.56, 2.528, 20.895], [6.799, 8.895, 20.611], [8.517, 1.073, 19.392], [6.819, 7.935, 24.311], [1.559, 7.68, 20.429], [0.101, 9.875, 15.53], [5.063, 3.98, 24.685], [8.564, 3.982, 24.686], [10.296, 10.118, 18.938], [6.818, 1.213, 22.925], [6.848, 2.227, 19.045], [8.57, 6.789, 24.737], [5.067, 0.099, 23.212], [8.567, 7.736, 20.941], [5.103, 2.49, 20.863], [3.317, 3.936, 22.726], [3.346, 3.585, 20.662], [6.82, 3.589, 20.655], [1.566, 0.1, 23.209], [5.104, 5.051, 21.137], [5.067, 5.35, 23.212], [5.067, 9.23, 24.685], [8.566, 0.101, 23.211], [6.817, 3.935, 22.728], [5.013, 7.752, 20.87], [3.332, 8.952, 20.566], [1.566, 9.23, 24.682], [4.668, 1.277, 17.193], [8.549, 5.038, 21.118], [3.318, 9.184, 22.727], [10.318, 2.686, 24.312], [10.008, 9.035, 17.23], [1.567, 5.35, 23.212], [1.566, 6.79, 24.737], [1.922, 1.175, 17.204], [3.304, 0.926, 16.274], [10.434, 5.113, 17.234], [1.461, 8.489, 17.318], [3.354, 10.192, 19.046], [10.031, 3.962, 13.675], [5.815, 8.082, 14.606], [7.921, 1.298, 15.838], [3.307, 1.7, 14.644], [5.807, 5.33, 16.649], [6.741, 4.958, 19.208], [6.801, 7.46, 19.126], [9.459, 5.523, 14.29], [5.351, 8.642, 17.164], [7.743, 5.295, 14.716], [3.474, 7.483, 18.841], [3.373, 9.75, 15.949], [8.065, 8.5, 16.48], [7.242, 4.732, 16.294], [7.319, 2.886, 16.111], [3.142, 8.29, 17.061], [6.473, 8.901, 16.006], [9.026, 1.167, 14.504], [0.156, 3.656, 16.686], [2.05, 6.197, 19.475], [3.297, 7.078, 16.084], [8.434, 5.472, 17.306], [10.32, 2.111, 19.148]]}, "structure_after_r2SCAN": {"cell_angstrom": [10.5, 10.5, 30.0], "elements": "O O Si O O O O O O O Si O O O Si Si O O Si Si O O Si Si O O Si O Si Si O Si Si Si Si Si O Si Si O Si O Si O O O O O Si O O O O O O Si O O O O O O O Si O O Si O O O O O Hf O O Hf O O O O O Hf Hf Hf O Hf O O O O Hf O O O Hf O O Hf Hf O O O O O O O Hf O O O Hf Hf Hf O O O O O O O O Hf O O O Hf Hf Hf O Hf O Hf O O Hf O O O O Hf Hf Hf O O V V O O O O V O O O O Ge O O O O O V O V V O O Ge O O O", "tags": "010111010010110100001001011111000111000000000101000011110111110111111000211212212211112222212211112211211212211121122121221121121222211211221221111111111111111111111111111", "positions_angstrom": [[8.918, 8.432, 8.442], [1.697, 5.143, 17.666], [9.775, 1.052, 7.208], [7.989, 10.132, 10.174], [0.223, 10.051, 10.407], [5.656, 0.47, 11.099], [4.837, 8.443, 8.04], [9.607, 6.712, 13.197], [6.283, 1.078, 8.656], [0.777, 1.049, 6.621], [6.142, 7.86, 12.92], [5.702, 6.305, 5.612], [1.172, 0.804, 13.673], [4.908, 6.583, 10.032], [7.134, 6.383, 6.484], [10.463, -0.149, 14.19], [3.78, 4.45, 5.357], [2.109, 9.531, 5.496], [1.842, 8.138, 6.337], [5.511, 2.351, 8.01], [7.612, 8.486, 12.746], [2.535, 3.349, 7.31], [4.111, 5.93, 6.007], [7.872, 3.793, 10.419], [6.579, 3.515, 7.787], [10.049, 9.334, 13.012], [0.466, 1.17, 10.071], [4.008, 4.88, 11.866], [9.166, 8.095, 12.501], [9.315, 9.214, 9.887], [4.159, 5.885, 7.631], [8.142, 3.76, 7.509], [2.794, 3.078, 8.88], [2.673, 1.277, 13.252], [2.632, 4.075, 11.577], [10.318, 3.672, 12.094], [8.94, 2.442, 6.909], [2.239, 0.499, 6.194], [9.228, 8.556, 6.851], [8.087, 7.658, 6.082], [5.133, 6.892, 8.474], [8.111, 5.044, 6.484], [3.501, 2.99, 6.046], [4.367, 2.756, 9.079], [4.866, 2.257, 6.536], [10.541, 2.216, 11.296], [2.849, 6.98, 5.688], [6.436, 4.514, 10.607], [3.508, 9.333, 8.369], [3.264, 0.193, 7.475], [6.653, 6.576, 8.026], [2.259, 8.384, 7.906], [9.352, 7.955, 10.904], [1.153, 4.609, 11.978], [3.282, 0.14, 12.286], [4.4, 9.98, 11.353], [0.204, 7.961, 6.394], [2.484, 4.212, 9.946], [7.599, 2.206, 10.613], [6.086, 6.352, 12.377], [5.0, 8.699, 12.147], [8.786, 0.562, 17.047], [8.663, 4.085, 9.02], [6.909, 0.823, 10.144], [3.635, 9.641, 9.949], [8.955, 4.305, 11.491], [5.341, 5.544, 11.209], [1.847, 1.787, 9.426], [2.744, 2.648, 12.363], [9.102, 10.183, 6.599], [2.8, 1.732, 5.263], [9.939, 0.973, 8.828], [10.566, 7.142, 24.119], [3.566, 1.47, 19.056], [3.715, 4.312, 19.03], [7.066, 1.894, 24.121], [1.794, 4.35, 20.666], [1.819, 3.187, 24.493], [3.566, 0.418, 22.732], [7.085, 9.513, 18.957], [10.564, 8.393, 22.535], [3.566, 1.892, 24.119], [5.345, 0.341, 19.154], [10.495, 8.083, 20.324], [6.81, -0.252, 15.48], [8.685, 5.503, 19.328], [8.816, 0.748, 24.545], [3.566, 5.669, 22.733], [7.067, 5.668, 22.733], [8.814, 8.437, 24.493], [8.816, 4.556, 23.02], [8.901, 9.518, 20.826], [10.567, 5.671, 22.729], [1.815, 0.746, 24.543], [1.875, 0.373, 19.163], [5.28, 9.524, 20.842], [10.194, 4.057, 18.822], [10.55, 2.827, 20.423], [3.566, 7.142, 24.12], [5.316, 0.746, 24.545], [1.745, 9.466, 20.758], [8.812, 1.729, 20.715], [10.565, 0.42, 22.733], [10.371, 5.974, 15.759], [10.108, 6.788, 18.555], [5.316, 5.996, 24.545], [5.449, 5.505, 19.197], [7.065, 8.392, 22.537], [10.565, 3.143, 22.539], [1.812, 1.785, 20.732], [7.05, 8.143, 20.412], [8.76, 0.335, 19.211], [7.067, 7.141, 24.12], [1.816, 6.94, 20.241], [0.17, 9.472, 15.509], [5.312, 3.187, 24.494], [8.812, 3.188, 24.495], [10.375, 9.312, 18.629], [7.066, 0.419, 22.733], [7.059, 1.488, 18.902], [8.818, 5.996, 24.545], [5.316, -0.694, 23.02], [8.832, 6.987, 20.768], [5.336, 1.727, 20.72], [3.566, 3.142, 22.535], [3.602, 2.862, 20.476], [7.056, 2.825, 20.481], [1.815, -0.693, 23.018], [5.351, 4.293, 20.914], [5.316, 4.557, 23.021], [5.315, 8.436, 24.493], [8.814, -0.692, 23.02], [7.066, 3.141, 22.537], [5.269, 6.99, 20.619], [3.594, 8.187, 20.36], [1.814, 8.437, 24.491], [4.904, 0.684, 17.07], [8.835, 4.258, 20.94], [3.566, 8.391, 22.536], [10.566, 1.892, 24.121], [10.327, 8.1, 16.939], [1.815, 4.557, 23.021], [1.815, 5.996, 24.545], [2.16, 0.584, 17.061], [3.545, 0.408, 16.131], [10.638, 4.607, 17.121], [1.787, 7.88, 17.123], [3.598, 9.436, 18.832], [10.008, 3.838, 13.705], [5.941, 7.8, 14.534], [7.998, 1.011, 15.706], [3.533, 1.394, 14.621], [5.916, 5.03, 16.842], [7.04, 4.198, 19.047], [7.094, 6.724, 18.933], [9.484, 5.41, 14.325], [5.531, 8.162, 17.122], [7.764, 5.18, 14.724], [3.718, 6.766, 18.632], [3.602, 9.24, 15.739], [8.224, 8.018, 16.33], [7.286, 4.394, 16.225], [7.314, 2.618, 15.885], [3.494, 7.757, 16.879], [6.65, 8.514, 15.956], [9.16, 0.872, 14.421], [0.322, 3.293, 16.284], [2.339, 5.491, 19.266], [3.652, 6.58, 15.863], [8.619, 4.864, 17.17], [10.588, 1.346, 18.985]]}, "run_times": ["melt and quench of 2 cells with the learned potential PET-MAD, 64 runs (171 atoms): 2,425 to 5,981 s each on 4 vCPUs (AMD EPYC, Intel Xeon).", "r²SCAN relaxation, 128 runs (171 atoms): 120 to 1,253 s each on 16 vCPUs (AMD EPYC, Intel Xeon).", "HSE06 single point, 4 runs (171 atoms): 640 to 1,909 s each on 16 vCPUs (AMD EPYC, Intel Xeon)."]}